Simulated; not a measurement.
{"property": "core-level binding energies and their shifts (XPS)", "surface": "β-Si₃N₄(0001) with 6.0 NH₂ and 6.0 NH per nm²", "species": "Hthd (2,2,6,6-tetramethyl-3,5-heptanedione (enol)), adsorbed whole. No atom of it is within bonding distance of the surface. It accepts 1 hydrogen bond.", "structure_from": "r²SCAN+rVV10 in our DFT code relaxed it, after a search with a learned potential. It's the lowest structure found in which the adsorbate stays whole, and its reactions, which may lead lower, weren't searched for. In that functional it lies at -0.73 eV from the clean slab and the free adsorbate.", "series": ["Core levels after adsorption of the β-diketones on β-Si₃N₄(0001) with 6.0 NH₂ and 6.0 NH per nm², changing the end groups", "Core levels after adsorption of Hthd on the metals, nitrides and oxides that meet in selective deposition, changing the surface"], "slab": "The slab was cut from the bulk crystal, with five atomic planes. Its lowest layers are held at the bulk's places, and their cut bonds are capped with H. Its top was annealed with the learned potential PET-MAD-S 1.6, and r²SCAN+rVV10 then chose among several forms. Here its cell has 45 Si, 69 N, 65 H, 11 C and 2 O in all, on 1.50 nm², which makes 0.67 of the added species per nm². The crystal's own narrow channels run straight through the slab, to its held back.", "definition": "A binding energy is the energy that takes one electron out of that atom's core shell, with the other electrons relaxed and the nuclei held, as in the main line of an X-ray photoelectron spectrum (XPS). It counts from the clean face's vacuum level, with the substrate's own lines held where they are on the clean face, as spectra are aligned in practice. A measured spectrum counts from the sample's Fermi level, and so lies several eV lower, so it's the distances between the lines here, the substrate's included, that compare with one. A shift is this line less the other, so that a positive one is a higher binding energy. Its initial-state part is the change in the depth of the shell's Kohn–Sham level without a hole, and its final-state part is the rest, which is negative where the hole is better screened. Satellites, multiplets and vibrations are left out.", "method": "Plane-wave PAW DFT in VASP 6.6.1, in r²SCAN, HSE06 and PBEsol, all on that one structure, with a cutoff of 450 eV, real-space projectors, Gaussian smearing of 0.05 eV, the Γ point, and the Coulomb kernel cut off across the vacuum. The PAW files are Si_GW, N_GW, H, C and O. Each energy is the difference of two self-consistent total energies, with and without the hole (ΔSCF). The hole is spherical and has no spin, and the rest of the core is frozen. The runs have no spin. The electron leaves the slab. Our own classical correction turns the thin slab, with a hole in every cell, into a thick solid with one hole. It treats the hole as a charge in a layered dielectric (after Komsa and Pasquarello, Phys. Rev. Lett. 110, 095505, 2013), whose permittivity is the slab's own answer to a field in r²SCAN. With a hole the bands' fillings are held, with few or no empty bands, so VASP's warnings of too few bands and of their order are expected. The energy is minimised until a step gains under 3 meV, or for at most 16 steps (twice, if those still gain over 30), in PBEsol from the ground state's orbitals, and then in each other functional from the last one's. That aims at the state which grows out of the ground state, though where the hole pulls an empty level down, electrons can drift into it. Charges are Bader's, from critic2, and count the hole's own. They're only a rough guide to a shift, since a hole makes its atom's basin swell, and the border between two atoms of one element moves easily. So a species' gain of Bader electrons overstates what the hole draws from the slab, most of all where its atom is bonded to the surface. A bond here is a distance within about 0.4 Å of the sum of two covalent radii.", "scale": "The calculation gives only differences, so each functional is made to match one measured line of each element, which no shift depends on: O 1s at 539.9 eV in H2O gas (as given by Ozaki et al., 2016); C 1s at 290.84 eV in CH4 gas (as given by Wang and Chong, 2025); N 1s at 405.52 eV in NH3 gas (as given by Jana and Herbert, 2023); Si 2p3/2 at 107.1 eV in SiH4 gas (our estimate from the 107.3 eV that Ozaki et al., 2016 give for Si 2p, which we take for the doublet's centre).", "known_errors": "Our lab check was on OH, water and small molecules on oxides, half of them on TiO₂. r²SCAN missed 14 measured shifts between two lines of one element in one sample by 0.30 eV on average, or 11% of their mean size (HSE06 by 0.31 eV and PBEsol by 0.29 eV), and by 1.1 at most, and had the right sign in 14 of the 14 of 0.2 eV or more. It missed 4 distances between lines of unlike elements by 0.34 eV on average, or 0.16% (HSE06 by 0.26 eV and PBEsol by 0.53 eV), and by 0.5 at most. That met our own marks. It had no case like this one, with such a species on this sort of substrate, so these values' errors may be larger. On the molecules by which we chose the PAW files, r²SCAN's shifts differed on average from those of all-electron PySCF, whose whole core relaxes, by 0.03 eV for O (2%; 8 molecules; 0.05 eV in the final-state part alone), 0.05 eV for C (1%; 10 molecules; 0.03 eV in the final-state part alone), 0.04 eV for N (1%; 8 molecules; 0.02 eV in the final-state part alone) and 0.18 eV for Si (7%; 6 molecules; 0.11 eV in the final-state part alone). In tests on a few insulators and semiconductors, a line moved by 0.03 eV on average and 0.16 at most with the holes twice as far apart, at the same coverage (21 holes, in PBEsol); by 0.03 eV on average and 0.10 at most with a thicker slab (9 holes, in PBEsol); by 0.01 eV on average and 0.08 at most with a finer k-mesh (15 holes, in PBEsol); by 0.03 eV on average and 0.13 at most with a cutoff of 600 eV and exact projectors (9 holes, in r²SCAN). Between our thin slabs of one compound, the distance of the substrate's own lines from each other varies by up to about 0.4 eV (0.7 in SrTiO₃). No shift of a surface species from a free molecule was checked against measurements, and such a one also has the error of the face's vacuum level. The lines are for this coverage, and include the field of the species in the other cells. In three PBEsol tests outside metals, a quarter of the coverage moved a line by 0.14 to 0.37 eV, or 14 to 27% of the species' change to the vacuum level. A line also depends on its structure: bonds 0.02 Å shorter moved one molecule's Hf 4f by 0.22 eV.", "substrate": {"about": "Its own lines are of a hole on one atom near the clean slab's middle, which is only 4 Å under its outermost atoms, moved by their initial-state shifts to the mean of that element's atoms there.", "binding_energy_eV": {"Si 2p3/2": {"r²SCAN": 104.67, "HSE06": 104.68, "PBEsol": 104.55}, "N 1s": {"r²SCAN": 400.42, "HSE06": 400.44, "PBEsol": 400.55}}, "standard_deviation_of_those_atoms'_levels_in_r²SCAN_eV": {"Si": 0.05, "N": 0.1}, "electronic_permittivity_in_the_slab's_middle_in_r²SCAN": 4.0, "change_of_the_vacuum_level_from_the_clean_face's_in_r²SCAN_eV": -0.08}, "lines": [{"line": "O 1s", "atom": "O1", "which_is": "O in Hthd (which has no bond to the surface), bonded to C", "atoms_like_it_with_itself": 1, "bond_lengths_ang": {"C": [1.26]}, "hydrogen_bonds": ["accepted from N, 2.23 Å from the H", "accepted from O, 1.48 Å from the H"], "height_over_the_clean_face's_outermost_heavy_atom_ang": 3.1, "doubt": "Its energy was slow to settle, probably as electrons drifted into a level that the hole pulls down. So every functional's value may include some or all of that transfer, and a measured line may be split, or lie higher. ", "binding_energy_eV": {"r²SCAN": 536.29, "HSE06": 536.28, "PBEsol": 536.39}, "shifts": [{"from": "free Hthd's O bonded to C", "eV": {"r²SCAN": -0.67, "HSE06": -0.64, "PBEsol": -0.69}, "initial-state_part_in_r²SCAN_eV": 0.13, "final-state_part_in_r²SCAN_eV": -0.8}], "in_r²SCAN": {"bader_charge_without_and_with_the_hole_e": [-1.19, -0.71], "species'_gain_of_bader_electrons_with_the_hole": 0.08, "correction_for_the_hole's_images_already_included_eV": 2.59}}, {"line": "C 1s", "atom": "C2", "which_is": "C in Hthd (which has no bond to the surface), bonded to O and 2 C", "atoms_like_it_with_itself": 2, "bond_lengths_ang": {"O": [1.26], "C": [1.43, 1.53]}, "height_over_the_clean_face's_outermost_heavy_atom_ang": 3.3, "rerun": "So r²SCAN and HSE06 were run again from r²SCAN's own ground state, which stops sooner, with less of that transfer, and those are the values here. Where a transfer is real, the first value may be the better one. PBEsol's correction for the images takes the new dipole too. At first r²SCAN gave 291.12 eV.", "doubt": "Its energy was slow to settle, probably as electrons drifted into a level that the hole pulls down. So every functional's value may include some or all of that transfer, and a measured line may be split, or lie higher. ", "binding_energy_eV": {"r²SCAN": 291.61, "HSE06": 291.81, "PBEsol": 291.53}, "shifts": [{"from": "free Hthd's C bonded to O and 2 C (the mean of 2 such atoms, at 292.26 eV in r²SCAN, which lie from 292.21 to 292.31)", "eV": {"r²SCAN": -0.66, "HSE06": -0.65, "PBEsol": -0.73}, "initial-state_part_in_r²SCAN_eV": 0.09, "final-state_part_in_r²SCAN_eV": -0.75}], "in_r²SCAN": {"bader_charge_without_and_with_the_hole_e": [0.83, -0.26], "species'_gain_of_bader_electrons_with_the_hole": 0.09, "correction_for_the_hole's_images_already_included_eV": 2.6}}, {"line": "O 1s", "atom": "O3", "which_is": "O in Hthd (which has no bond to the surface), bonded to H and C", "atoms_like_it_with_itself": 1, "bond_lengths_ang": {"H": [1.03], "C": [1.32]}, "hydrogen_bonds": ["donated to O, 1.48 Å from the H"], "height_over_the_clean_face's_outermost_heavy_atom_ang": 3.1, "binding_energy_eV": {"r²SCAN": 537.64, "HSE06": 537.62, "PBEsol": 537.65}, "shifts": [{"from": "free Hthd's O bonded to H and C", "eV": {"r²SCAN": -0.67, "HSE06": -0.65, "PBEsol": -0.7}, "initial-state_part_in_r²SCAN_eV": 0.13, "final-state_part_in_r²SCAN_eV": -0.8}], "in_r²SCAN": {"bader_charge_without_and_with_the_hole_e": [-1.24, -0.73], "species'_gain_of_bader_electrons_with_the_hole": 0.06, "correction_for_the_hole's_images_already_included_eV": 2.6}}, {"line": "C 1s", "atom": "C4", "which_is": "C in Hthd (which has no bond to the surface), bonded to 3 H and C", "atoms_like_it_with_itself": 6, "bond_lengths_ang": {"H": [1.09, 1.09, 1.09], "C": [1.53]}, "height_over_the_clean_face's_outermost_heavy_atom_ang": 2.5, "binding_energy_eV": {"r²SCAN": 289.2, "HSE06": 289.25, "PBEsol": 289.17}, "shifts": [{"from": "free Hthd's C bonded to 3 H and C (the one at 290.43 eV in r²SCAN, 1.54 Å from its heavy neighbour)", "eV": {"HSE06": -1.22, "PBEsol": -1.27}, "initial-state_part_in_r²SCAN_eV": -0.3, "final-state_part_in_r²SCAN_eV": -0.93}], "in_r²SCAN": {"bader_charge_without_and_with_the_hole_e": [-0.03, -1.11], "species'_gain_of_bader_electrons_with_the_hole": 0.06, "range_of_the_like_atoms'_initial-state_shifts_from_this_one_eV": [-0.08, 0.29], "correction_for_the_hole's_images_already_included_eV": 2.54}}, {"line": "C 1s", "atom": "C5", "which_is": "C in Hthd (which has no bond to the surface), bonded to H and 2 C", "atoms_like_it_with_itself": 1, "bond_lengths_ang": {"H": [1.08], "C": [1.38, 1.43]}, "height_over_the_clean_face's_outermost_heavy_atom_ang": 3.4, "binding_energy_eV": {"r²SCAN": 289.07, "HSE06": 289.1, "PBEsol": 289.15}, "shifts": [{"from": "free Hthd's C bonded to H and 2 C", "eV": {"r²SCAN": -0.65, "HSE06": -0.63, "PBEsol": -0.68}, "initial-state_part_in_r²SCAN_eV": 0.1, "final-state_part_in_r²SCAN_eV": -0.75}], "in_r²SCAN": {"bader_charge_without_and_with_the_hole_e": [0.05, -1.28], "species'_gain_of_bader_electrons_with_the_hole": 0.06, "correction_for_the_hole's_images_already_included_eV": 2.62}}, {"line": "C 1s", "atom": "C6", "which_is": "C in Hthd (which has no bond to the surface), bonded to 4 C", "atoms_like_it_with_itself": 2, "bond_lengths_ang": {"C": [1.53, 1.53, 1.53, 1.54]}, "height_over_the_clean_face's_outermost_heavy_atom_ang": 3.5, "binding_energy_eV": {"r²SCAN": 289.94, "HSE06": 290.05, "PBEsol": 290.03}, "shifts": [{"from": "free Hthd's C bonded to 4 C (the one at 290.72 eV in r²SCAN, 1.53, 1.53, 1.54 and 1.54 Å from its heavy neighbours)", "eV": {"r²SCAN": -0.79, "HSE06": -0.78, "PBEsol": -0.82}, "initial-state_part_in_r²SCAN_eV": -0.05, "final-state_part_in_r²SCAN_eV": -0.74}], "in_r²SCAN": {"bader_charge_without_and_with_the_hole_e": [0.09, -1.01], "species'_gain_of_bader_electrons_with_the_hole": 0.05, "range_of_the_like_atoms'_initial-state_shifts_from_this_one_eV": [0.0, 0.21], "correction_for_the_hole's_images_already_included_eV": 2.63}}], "agreement_of_the_functionals": {"shifts_whose_sign_they_agree_on": 6, "shifts_whose_sign_they_disagree_on": 0, "their_mean_span": "0.05 eV, or 7% of the shifts' mean size"}, "structure": {"about": "In Å, with z along the outward normal. The atoms with lines are numbered, and the rest of the species and the slab's nearest atoms follow.", "cell_ang": [[13.158, 0.0, 0.0], [-6.579, 11.395, 0.0], [0.0, 0.0, 25.0]], "atoms": ["O1 0.00 0.00 0.00", "C2 1.23 0.03 0.24", "O3 -0.08 2.45 0.05", "C4 3.15 -1.34 -0.59", "C5 1.92 1.28 0.37", "C6 2.00 -1.28 0.42", "C 2.55 -1.32 1.86", "C 1.07 -2.47 0.20", "C 1.21 2.46 0.30", "C 1.78 3.84 0.55", "C 1.30 4.81 -0.53", "C 3.31 3.84 0.59", "C 1.24 4.29 1.92", "H 3.25 -0.50 2.04", "H 3.08 -2.26 2.01", "H 1.75 -1.25 2.59", "H 0.67 -2.47 -0.82", "H 0.22 -2.45 0.89", "H 1.62 -3.39 0.35", "H 3.85 -0.51 -0.45", "H 2.78 -1.31 -1.61", "H 3.70 -2.27 -0.46", "H 2.97 1.30 0.57", "H -0.32 1.45 -0.02", "H 0.21 4.84 -0.58", "H 1.66 5.81 -0.30", "H 1.69 4.53 -1.51", "H 3.66 4.86 0.74", "H 3.70 3.22 1.40", "H 3.73 3.48 -0.36", "H 1.61 5.30 2.14", "H 1.57 3.62 2.72", "H 0.15 4.32 1.92", "H 0.31 -0.27 -2.19", "H 1.43 4.39 -3.86", "H 0.25 -1.70 -3.02", "H -0.86 2.82 -2.18", "H 2.50 2.35 -2.20", "H 0.27 5.93 -2.92", "H 2.62 -0.29 -3.86", "H 4.55 -0.06 -2.93", "N 2.85 2.79 -3.04", "H 5.71 -1.01 -2.20", "H 3.84 2.99 -2.95", "N 0.56 -0.74 -3.06", "H 0.52 7.41 -2.20", "N 5.22 -0.80 -3.06", "N 0.59 6.88 -3.05", "H -0.85 -4.79 -2.19", "H 2.40 -5.09 -2.20", "N 0.68 4.43 -4.54", "H 1.44 -3.23 -3.87", "H 4.58 -2.79 -3.86", "H 3.81 -4.56 -2.92", "N 3.05 0.34 -4.54", "N -1.35 3.00 -3.04", "H -2.03 3.75 -2.92"]}, "run_times": ["the ground state of a slab in VASP, in PBEsol and then r²SCAN and then HSE06, with its answer to a field (192 atoms): 1,714 s on 16 vCPUs (AMD EPYC).", "a core hole of a slab in VASP, in PBEsol and then r²SCAN and then HSE06, 6 runs (192 atoms): 1,165 to 2,043 s each on 16 vCPUs (AMD EPYC, Intel Xeon).", "a core hole of a slab in VASP, in r²SCAN and then HSE06 (192 atoms): 1,912 s on 16 vCPUs (Intel Xeon)."]}